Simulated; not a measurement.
{"formula": "BaYb2I6", "space_group": "P-31m", "property": "relaxed structure and formation energy", "method": {"name": "r²SCAN+rVV10", "program": "our DFT code", "known_error": "On compounds with a large volume per atom in our tests, it missed measured formation enthalpies by 0.06 eV per atom and volumes by 1.7% on average. Its competing phases and elements may have used any of our builds. Put on one zero, their energies agreed within 0.13 meV per atom in nine of ten, but about one magnetic run in fifty ended in another state."}, "notes": ["A learned potential took the relaxation's first steps, and DFT finished it. No distortion of lower symmetry was looked for, except any that an order of spins or orbitals brings, so the crystal may be unstable against one.", "The values with spin–orbit coupling rest on a further run, with no atom moved. All the others leave it out. In our tests on six compounds, our DFT code and VASP differed by 0.01 eV per atom on average in the coupling's effect on the formation energy.", "The hull is built from a list of measured and predicted phases of these elements, in the same method. Most of those were relaxed by a learned potential and then loosely by DFT, which in a few left the potential's cell as it was.", "The formation energy is relative to bcc Ba, fcc Yb and solid I₂.", "r²SCAN binds trivalent Yb too weakly, by about 0.6 eV for each Yb atom beyond its usual error, and divalent YbCl₂ by 0.4, in our tests against measurement.", "With spin–orbit coupling a gap in r²SCAN+rVV10 is usually too narrow, so it needn't be nearer the real one than the gap without."], "caution": "Some of these results are doubtful; see the notes after them.", "values": {"formation_energy_eV_per_atom": -1.803, "energy_above_hull_meV_per_atom": 58, "cohesive_energy_eV_per_atom": 3.52, "band_gap_eV": 1.04, "gap_is_direct": false, "least_direct_gap_eV": 1.06, "density_g_per_cm3": 5.17, "volume_Å3_per_atom": 44.39, "magnetic_order": "none", "formation_energy_with_spin_orbit_eV_per_atom": -1.758, "band_gap_with_spin_orbit_eV": 0.53, "least_direct_gap_with_spin_orbit_eV": 0.55, "dimensions_of_bonding": 3, "is_polar": false, "nearest_neighbours_Å": {"Yb–I": 3.1, "Ba–I": 3.43}, "neighbours": {"Ba": "6 I at 3.43 Å [BaI₆ octahedron]", "Yb": "6 I at 3.10 Å [YbI₆ octahedron, angles 85 to 95°]", "I": "2 Yb at 3.10 Å (95° apart) and 1 Ba at 3.43 Å"}, "lowest_mixture_of_other_formulas": [{"formula": "YbI2", "space_group": "P-3m1", "share_of_atoms": 0.667, "formation_energy_eV_per_atom": -1.744, "structure_is_from": "the Materials Project"}, {"formula": "BaI2", "space_group": "Pnma", "share_of_atoms": 0.333, "formation_energy_eV_per_atom": -2.096, "structure_is_from": "the Materials Project"}], "energy_above_that_mixture_meV_per_atom": 58}, "structure": {"cell": {"a": 7.911, "c": 7.372}, "sites": [["Ba", "1a", 0, 0, 0], ["Yb", "2d", "1/3", "2/3", 0.5], ["I", "6k", 0.361, 0, 0.2573]], "relaxed_in": "r²SCAN+rVV10", "before_relaxation": {"source": "a calculated one from the Alexandria database", "space_group": "P-31m", "cell": {"a": 8.041, "c": 7.504}, "sites": [["Ba", "1a", 0, 0, 0], ["Yb", "2d", "1/3", "2/3", 0.5], ["I", "6k", 0.3597, 0, 0.2627]]}}, "notes_on_the_results": {"notes": ["Through its 6 I, Ba shares corners with 12 Yb. Through its 6 I, Yb shares edges with 3 Yb, and corners with 6 Ba.", "Another structure of this formula, one built by analogy in space group P2_1/c, lies 26 meV per atom above the crystal.", "Not all of this formula's structures in our list were calculated, and another may lie nearer to the crystal in energy than the one that is 26 meV per atom higher.", "The relaxed crystal is itself among the listed phases, one built by analogy.", "No moments survive from a start with parallel spins.", "The band gap is indirect, from Γ to M. The least direct gap lies at M. r²SCAN puts ytterbium's filled 4f states too high, so the real gap may be much wider than r²SCAN's."]}, "run_times": {"relaxation_and_ground_state": ["The learned potential PET-MAD, first guess at the structure, which DFT may not use (9 atoms): 11 s on 4 vCPUs (AMD EPYC).", "Our DFT code, r²SCAN+rVV10 single point, 2 runs (9 atoms, 3×3×3 k-mesh): 12 s and 19 s (spin-polarised) on 4 vCPUs (Intel Xeon).", "Our DFT code, r²SCAN+rVV10 relaxation (9 atoms, 3×3×3 k-mesh, 5 steps): 26 s on 4 vCPUs (Intel Xeon).", "Our DFT code, r²SCAN+rVV10 relaxation (9 atoms, 5×5×5 k-mesh, 2 steps): 14 s on 16 vCPUs (Intel Xeon).", "Our DFT code, r²SCAN+rVV10 single point with band energies, 2 runs (9 atoms, 3×3×3 k-mesh): 22 s (bands at 22 k-points) and 30 s (bands at 38 k-points) on 4 vCPUs (Intel Xeon).", "Our DFT code, r²SCAN+rVV10+SOC single point with band energies, 2 runs (9 atoms, 3×3×3 k-mesh): 12 s (with a search for the band edges over many further k-points) and 15 s (bands at 10 k-points) on 16 vCPUs (Intel Xeon).", "Together these used 19 vCPU-minutes."]}}